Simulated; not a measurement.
{"series": "Core levels of the products of the adsorption of the hydrogen halides on Si(100)-(2×1), with one OH and one H on each dimer, and every OH on the same side of the row", "what_changes": "the halogen", "about": "These values are gathered from the members' own records, and the series may have further members that aren't given here. A pair of members is compared in the methods that have both. The methods disagree on it if two put it in opposite orders, each by more than any stated margin, and it's otherwise too close to tell if one is within that margin. Signs are counted likewise. A percentage is null where the mean size is within the margin. Agreement between methods doesn't show that they're right.", "quantities": [{"quantity": "shift of the named atom's line from the free molecule's, in eV", "methods_and_checks": ["Plane-wave PAW DFT in VASP 6.6.1, as the difference of total energies with and without a core hole, corrected on a surface for the hole's periodic images. Each functional takes the same structure, which r²SCAN+rVV10 in our DFT code relaxed, mostly from a learned potential's proposal. Each element's binding energies are tied to one measured line, so the functionals' agreement on their size shows little, and it's their changes between members that test them. The runs have a frozen core, and on our test molecules r²SCAN's 2p shifts of Al, Si, P and S were on average 6 to 7% larger than all-electron PySCF's, by up to 0.6 eV, and some metals' were off by as large a share or more. A small shift whose initial- and final-state parts nearly cancel can be off by a larger one. A member with unlike atoms of an element gives the sort that its note names. Unless the quantity names an element, that atom can be of another element from one member to the next, as the one that binds comes first. Outside metals each face has its own zero, its vacuum level, so a change of binding energy between faces includes that of their potentials, and spectra wouldn't show it as it stands. Members can differ in their site and coverage, and their own records have the known errors."], "members": [{"member": "HBr", "note": "3d5/2 of Br in HBr, bonded to H; counted from free HBr's Br bonded to H; its sort is unchecked against measurements", "r²SCAN": -4.56, "HSE06": -4.59, "PBEsol": -4.49}, {"member": "HI", "note": "3d5/2 of I, bonded to Si of the surface; counted from free HI's I bonded to H; its sort is unchecked against measurements", "r²SCAN": -3.31, "HSE06": -3.29, "PBEsol": -3.33}], "agreement": {"margin": 0.1, "all methods": {"on_each_member's_sign": {"agree": 2, "disagree": 0}, "on_each_pair's_order": {"agree": 1, "disagree": 0}}, "HSE06 against r²SCAN": {"on_each_member's_sign": {"agree": 2, "disagree": 0}, "on_each_pair's_order": {"agree": 1, "disagree": 0}, "mean_difference": -0.005, "mean_absolute_difference_as_percent_of_the_mean_size": 0.6, "mean_absolute_difference_in_changes_between_members_as_percent_of_their_mean_size": 4.0}, "PBEsol against r²SCAN": {"on_each_member's_sign": {"agree": 2, "disagree": 0}, "on_each_pair's_order": {"agree": 1, "disagree": 0}, "mean_difference": 0.025, "mean_absolute_difference_as_percent_of_the_mean_size": 1.1, "mean_absolute_difference_in_changes_between_members_as_percent_of_their_mean_size": 7.2}}}]}